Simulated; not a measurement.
{"formula": "RbBe2Br5", "space_group": "C2", "property": "relaxed structure and formation energy", "method": {"name": "r²SCAN+rVV10", "program": "dft"}, "notes": ["A learned potential took the relaxation's first steps, and DFT finished it. No distortion of lower symmetry was looked for, except any that an order of spins or orbitals brings, so the crystal may be unstable against one.", "The hull is built from a list of measured and predicted phases of these elements, in the same method. Most of those were relaxed by a learned potential and then loosely by DFT, which in a few left the potential's cell as it was.", "A label such as Br1 counts that element's sites, in the structure's order.", "The formation energy is relative to bcc Rb, hcp Be and solid Br₂.", "Our list of phases has no other structure of this formula, so none was compared.", "The gap of a halide in r²SCAN+rVV10 is typically 25 to 35% too narrow, by our tests."], "structure": {"cell": {"a": 10.962, "b": 5.491, "c": 7.434, "beta": 99.25}, "sites": [["Rb", "2a", 0, 0, 0], ["Be", "4c", 0.1646, 0.681, 0.5904], ["Br", "2b", 0, 0.9141, 0.5], ["Br", "4c", 0.1623, 0.5001, 0.8407], ["Br", "4c", 0.1791, 0.4433, 0.3571]], "relaxed_in": "r²SCAN+rVV10", "before_relaxation": {"source": "a guess, made by putting other elements into another crystal's structure, and relaxing or resizing it with learned potentials", "space_group": "C2", "cell": {"a": 11.015, "b": 5.645, "c": 7.556, "beta": 97.5}, "sites": [["Rb", "2a", 0, 0, 0], ["Be", "4c", 0.1648, 0.6628, 0.5912], ["Br", "2b", 0, 0.8836, 0.5], ["Br", "4c", 0.161, 0.498, 0.842], ["Br", "4c", 0.1823, 0.4231, 0.3663]]}}, "values": {"formation_energy_eV_per_atom": -1.386, "energy_above_hull_meV_per_atom": 0, "cohesive_energy_eV_per_atom": 3.39, "band_gap_eV": 5.46, "gap_is_direct": false, "least_direct_gap_eV": 5.49, "density_g_per_cm3": 3.78, "volume_Å3_per_atom": 27.6, "magnetic_order": "none", "dimensions_of_bonding": 3, "is_polar": true, "nearest_neighbours_Å": {"Be–Br": 2.11, "Rb–Br": 3.57}, "neighbours": {"Rb": "10 Br at 3.57 to 3.89 Å [2 more Br at 4.31 Å]", "Be": "4 Br at 2.11 to 2.23 Å [BeBr₄ tetrahedron, angles 104 to 115°]", "Br1": "2 Be at 2.23 Å (110° apart) and 2 Rb at 3.75 Å", "Br2": "1 Be at 2.11 Å and 3 Rb (1 at 3.57, 1 at 3.58 and 1 at 3.70 Å)", "Br3": "2 Be at 2.20 and 2.22 Å (113° apart) and 1 Rb at 3.89 Å"}, "shortest_distances_of_other_pairs_Å": {"Be–Be": 3.64}, "lowest_mixture_of_other_formulas": [{"formula": "RbBeBr3", "space_group": "C2/m", "share_of_atoms": 0.625, "formation_energy_eV_per_atom": -1.536, "structure_is_from": "OQMD"}, {"formula": "BeBr2", "space_group": "Ibam", "share_of_atoms": 0.375, "formation_energy_eV_per_atom": -1.137, "structure_is_from": "the Materials Project"}], "energy_above_that_mixture_meV_per_atom": 0}, "notes_on_the_results": {"notes": ["Through its 4 Br, Be shares corners with 3 Be (Be–Br–Be 110 to 113°). That count leaves out Rb.", "The relaxed crystal is itself among the listed phases, one built by analogy with a form of RbBe₂F₅.", "No moments survive from a start with parallel spins.", "The band gap is indirect, from a point near k = (0.97, 0.36, −0.01) to Γ. The least direct gap lies at Γ. Here k is in the reciprocal axes of the conventional cell."], "on_the_method": {"known_error": "On compounds with a large volume per atom in our tests, it missed measured formation enthalpies by 0.06 eV per atom and volumes by 1.7% on average. Its competing phases and elements may have used any of our builds. Put on one zero, their energies agreed within 0.13 meV per atom in nine of ten, but about one magnetic run in fifty ended in another state."}}, "run_times": {"relaxation_and_ground_state": ["The learned potential PET-MAD, first guess at the structure, which DFT may not use (8 atoms): 11 s on 4 vCPUs (Intel Xeon).", "r²SCAN+rVV10 single point, 2 runs (8 atoms): 22 s (200 k-points) and 23 s (36 k-points, spin-polarised) on 4 vCPUs (Intel Xeon).", "r²SCAN+rVV10 relaxation (8 atoms, 36 k-points, 6 steps): 10 s on 4 vCPUs (Intel Xeon).", "r²SCAN+rVV10 single point with band energies (8 atoms, 48 k-points, bands at 87 k-points): 13 s on 16 vCPUs (Intel Xeon).", "r²SCAN+rVV10 single point with band energies, 2 runs (8 atoms, 48 k-points): 7 s (bands at 15 k-points) and 12 s (bands at 37 k-points) on 4 vCPUs (Intel Xeon).", "Together these used 9.1 vCPU-minutes."]}}